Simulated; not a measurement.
{"formula": "PbFeP2O7", "space_group": "P2_1/c", "property": "lattice thermal conductivity", "of": {"temperature_K": 600}, "method": {"name": "the phonons' Boltzmann equation with three-phonon, four-phonon and isotope scattering but none by spins, and wave-like tunnelling between branches, on forces from r²SCAN+U", "program": "The DFT code, phono3py 4.13 and FourPhonon 1.3, with our own scripts for the force constants", "known_error": "In our test of r²SCAN near 300 K on 7 crystals with such strongly damped phonons, it was typically a factor of 1.4 from the measured value, and mostly too low. None of those was a metal or a magnet, or held hydrogen."}, "notes": ["The crystal is taken as perfectly ordered, and any mixing of its elements on one kind of site, as in a solid solution, would usually lower the conductivity, and greatly if their masses differ widely.", "The conductivity is a mean over directions, for the perfect lattice as it is at 0 K, whether or not that survives to this temperature.", "The force constants were fitted to the forces in 70 randomly displaced supercells, with Born charges found by perturbation theory with PBEsol+U, on the crystal as relaxed in that, with a U of 3.5 eV on Fe.", "The forces are those of the antiferromagnetic state that was calculated, at 0 K. Heat that the spins carry is left out, and so is their scattering of phonons. That scattering would lower the lattice's part, above all where the spins are disordered. In our test at 300 K, MnF₂, MnO and MnTe, and NiO and Fe₂O₃ with a U, came out at 0.7 to 1.4 times their measured conductivities, but Cr₂O₃ at 3.4 times.", "The strongest bonds set the cubic forces' share, which says little of a loosely held atom.", "The carriers' medians are weighted by the heat that each mode carries, and that of the free path needn't be the product of the other two. These medians follow whichever modes still carry the heat, so more scattering can raise them.", "Branches are counted from the lowest at each wavevector.", "The phonons' mesh has 105 wavevectors, and a listed mode's share of the heat is that of all its equivalent wavevectors together. The modes nearest Γ also stand for the longer waves that the mesh misses, so their shares, and those of the lowest frequencies, depend on the mesh. The four-phonon rates are sampled at random, so the lifetime and share of a mode that is scattered mostly that way can be far off.", "Tunnelling between branches is in the conductivity, and is left out of the shares of the heat and of the medians.", "The heat capacity and the diffusivity too are the vibrations' alone.", "Wavevectors q are in the reciprocal axes of the conventional cell.", "The vibrations are calculated without spin–orbit coupling, which can shift them with such heavy atoms.", "The remaining notes are on the crystal's structure and ground state.", "In our tests on oxides, the gap in r²SCAN with a U missed measured ones by 0.5 eV on average, and was about as often too wide as too narrow.", "With spin–orbit coupling a gap in r²SCAN+U is usually too narrow, so it needn't be nearer the real one than the gap without.", "r²SCAN+U can choose the wrong magnetic order, or give one to a crystal that really has none."], "caution": "Some of these results are doubtful; see the notes after them.", "structure": {"cell": {"a": 5.405, "b": 8.323, "c": 13.858, "beta": 112.07}, "sites": [["Pb", "4e", 0.0654, 0.1745, 0.2788], ["Fe", "4e", 0.4272, 0.1488, 0.6059], ["P", "4e", 0.2013, 0.6997, 0.0176], ["P", "4e", 0.413, 0.5384, 0.6629], ["O", "4e", 0.0688, 0.1708, 0.4747], ["O", "4e", 0.2015, 0.6855, 0.908], ["O", "4e", 0.2809, 0.6157, 0.5489], ["O", "4e", 0.2875, 0.0637, 0.7997], ["O", "4e", 0.2908, 0.621, 0.7331], ["O", "4e", 0.3335, 0.1376, 0.1509], ["O", "4e", 0.4203, 0.5968, 0.0963]], "relaxed_in": "r²SCAN+U (U = 2.5 eV on Fe)", "starting_structure": "a calculated one from the Materials Project"}, "values": {"conductivity_W_per_m_K": 0.93, "conductivity_by_axis_W_per_m_K": {"a": 0.81, "b": 1.1, "c": 0.77}, "principal_conductivities_W_per_m_K": [0.72, 0.93, 1.1], "isotopically_pure_conductivity_W_per_m_K": 0.93, "conductivity_in_100_nm_grains_W_per_m_K": 0.89, "conductivity_by_axis_within_one_100_nm_grain_W_per_m_K": {"a": 0.78, "b": 1.1, "c": 0.74}, "frequency_below_which_heat_is_carried_in_100_nm_grains_cm-1": {"50%": 44, "90%": 328}, "percent_of_heat_by_the_lowest_three_branches_in_100_nm_grains": 47, "lattice_thermal_diffusivity_mm2_per_s": 0.34, "isochoric_heat_capacity_MJ_per_m3_K": 2.75, "heat_carriers": {"median_free_path_nm": 5.5, "median_speed_km_per_s": 1.9, "median_lifetime_ps": 2.8, "percent_of_heat_capacity_that_carries_half_the_heat": 0.46}, "frequency_below_which_heat_is_carried_cm-1": {"50%": 40, "90%": 288}, "percent_of_heat_by_frequency_cm-1": {"0 to 100": 73, "100 to 200": 12, "200 to 300": 5, "300 to 400": 3, "400 to 500": 1, "500 to 600": 2, "over 600": 4}, "percent_of_heat_by_branch": {"1": 24, "2": 23, "3": 4, "4": 8, "5": 3, "6": 1, "7 to 132": 37}, "modes_that_carry_the_most_heat": [{"branch": 1, "at": "q = (0, 0, 1/3)", "equivalent_wavevectors": 2, "frequency_cm-1": 21, "speed_km_per_s": 2.4, "lifetime_ps": 11, "percent_of_heat": 4.3}, {"branch": 2, "at": "q = (0, 1/5, 0)", "equivalent_wavevectors": 2, "frequency_cm-1": 23, "speed_km_per_s": 2.7, "lifetime_ps": 9.4, "percent_of_heat": 4.3}, {"branch": 1, "at": "q = (0, 1/5, 0)", "equivalent_wavevectors": 2, "frequency_cm-1": 18, "speed_km_per_s": 2.1, "lifetime_ps": 13, "percent_of_heat": 3.8}, {"branch": 2, "at": "q = (0, 0, 1/3)", "equivalent_wavevectors": 2, "frequency_cm-1": 22, "speed_km_per_s": 2.6, "lifetime_ps": 7.4, "percent_of_heat": 3.7}, {"branch": 1, "at": "q = (1/7, 1/5, −1/3)", "equivalent_wavevectors": 4, "frequency_cm-1": 29, "speed_km_per_s": 1.8, "lifetime_ps": 7.5, "percent_of_heat": 3.1}, {"branch": 1, "at": "q = (1/7, 0, 0)", "equivalent_wavevectors": 2, "frequency_cm-1": 21, "speed_km_per_s": 2.1, "lifetime_ps": 9.4, "percent_of_heat": 3.0}, {"branch": 2, "at": "q = (1/7, 0, −1/3)", "equivalent_wavevectors": 2, "frequency_cm-1": 25, "speed_km_per_s": 2.3, "lifetime_ps": 7.2, "percent_of_heat": 2.9}, {"branch": 2, "at": "q = (1/7, 0, 0)", "equivalent_wavevectors": 2, "frequency_cm-1": 28, "speed_km_per_s": 2.5, "lifetime_ps": 5.9, "percent_of_heat": 2.7}], "heat_capacity_weighted_anharmonic_linewidth_percent_of_frequency": 6.9, "cubic_forces_at_classical_thermal_displacements_percent_of_harmonic": 19, "four_phonon_percent_of_heat_carrying_phonons_scattering": 23, "tunnelling_percent_of_conductivity": 61}, "ground_state": {"method": "r²SCAN+U", "program": "dft", "energy_above_hull_meV_per_atom": 0, "magnetic_order": "antiferromagnetic"}, "notes_on_the_results": {"notes": ["The direction of the lowest principal value lies 28° from c.", "The conductivity would be 14% higher without four-phonon scattering, and unchanged in the relaxation-time approximation.", "Our own correction for the longest sound waves, which phono3py's mesh samples poorly, gives 8% of the conductivity.", "The grains' walls are taken to scatter every phonon. The conductivity in grains includes 0.57 W/(m K) of tunnelling, which was calculated again with the walls' scattering added to the modes' widths. The values by axis within one grain include tunnelling.", "Tunnelling isn't calculated again for the mean values without four-phonon scattering and with one isotope of each element, but is held at 0.56 W/(m K).", "By the fitted force constants, the lowest optical mode at Γ is 39 cm⁻¹, with 88% of its kinetic energy on Pb; and the lowest mode of the waves that double the cell, at q = (0, 0, 1/2), is 29 cm⁻¹, moving the atoms mostly along b, with 64% of its kinetic energy on Pb and 18% on O. Under 40 cm⁻¹ the fit can be off by tens of cm⁻¹, and can hide a weak instability. A mode can be low because its atoms are heavy, so these shares needn't show which atom is held most loosely.", "At 600 K its phonons are strongly damped. Heat then also shifts their frequencies, which is left out, and can change the value by a third or more.", "A separate calculation of its harmonic spectrum, by frozen waves, found no imaginary mode at its own wavevectors.", "The remaining notes are on the crystal's structure and ground state.", "The ground state's band edges weren't searched for again with spin–orbit coupling, so its gap with that may be too wide."]}, "run_times": {"this_property": ["Drawing of randomly displaced supercells: 7 s on 4 vCPUs (AMD EPYC).", "r²SCAN+U single point, 74 runs (spin-polarised): from 48 s (176 atoms, 2 k-points) to 18 min (176 atoms, 3 k-points) on 16 vCPUs, summing to 3.9 h.", "PBEsol+U single point, 3 runs (44 atoms, spin-polarised): from 26 s to 54 s (both of those: 24 k-points) on 16 vCPUs, summing to 2.0 min.", "PBEsol+U search for the lowest filling of the orbitals (44 atoms, 6 k-points, spin-polarised, light settings): 3.1 min on 4 vCPUs (Intel Xeon).", "PBEsol+U relaxation (44 atoms, 24 k-points, spin-polarised, 9 steps): 1.7 min on 16 vCPUs (Intel Xeon).", "PBEsol+U single point with band energies, 2 runs (44 atoms, 72 k-points, spin-polarised): 2.6 min (bands at 50 k-points) and 2.6 min (bands at 19 k-points) on 16 vCPUs (Intel Xeon).", "PBEsol+U DFPT permittivity and Born charges with their ground state (44 atoms, 24 k-points, 64-point k-mesh for the field's response in a reduced basis, spin-polarised): 8.7 min on 16 vCPUs (AMD EPYC).", "phono3py and FourPhonon, phonon Boltzmann transport with three-phonon scattering and randomly sampled four-phonon processes, after a fit of force constants to given forces (44 atoms, 105 three-phonon q-points): 18 min on 16 vCPUs (AMD EPYC).", "Together these used 73 vCPU-hours."]}}